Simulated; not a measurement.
{"formula": "Cs2TlAgBr6", "space_group": "Fm-3m", "property": "relaxed structure and ground state", "method": {"name": "vdW-DF2", "program": "VASP 6.6.1", "in_general": "The crystal is relaxed with density functional theory in VASP, a plane-wave PAW code, using vdW-DF2, a nonlocal van der Waals functional, with spin. DFT starts from a learned potential's guess (PET-MAD or PET-OMat) where that lies near the starting structure, and from the starting structure too where the guess goes far. A few collinear magnetic orders are tried wherever a moment survives, and the relaxation keeps the starting symmetry unless such an order lowers it. All this is at 0 K, for perfectly ordered crystals, without zero-point energy, spin–orbit coupling or a Hubbard U. VASP gives the energies, forces and stresses, and our own optimiser moves the atoms and the cell, with the stress corrected for the finite cutoff."}, "structure": {"cell": {"a": 11.555}, "sites": [["Cs", "8c", 0.25, 0.25, 0.25], ["Tl", "4a", 0, 0, 0], ["Ag", "4b", 0.5, 0.5, 0.5], ["Br", "24e", 0.2536, 0, 0]], "relaxed_in": "vdW-DF2", "starting_structure": "a calculated one from the Materials Project", "before_relaxation": {"space_group": "Fm-3m", "cell": {"a": 11.148}, "sites": [["Cs", "8c", 0.25, 0.25, 0.25], ["Tl", "4a", 0, 0, 0], ["Ag", "4b", 0.5, 0.5, 0.5], ["Br", "24e", 0.2515, 0, 0]]}}, "values": {"volume_Å3_per_atom": 38.57, "density_g_per_cm3": 4.55, "formation_energy_eV_per_atom": -1.11, "band_gap_eV": 0.0, "magnetic_order": "none"}, "notes_on_the_results": {"notes": ["Relaxed Cs₂TlAgBr₆: space group Fm-3m, 10 atoms in the primitive cell, 38.57 Å³ per atom, 4.55 g/cm³", "Neighbours: Cs has 12 Br at 4.09 Å [CsBr₁₂ cuboctahedron]. Tl has 6 Br at 2.93 Å [TlBr₆ octahedron]. Ag has 6 Br at 2.85 Å [AgBr₆ octahedron]. Br has 1 Ag at 2.85 Å, 1 Tl at 2.93 Å (Ag–Br–Tl 180°) and 4 Cs at 4.09 Å.", "Formation energy: −1.110 eV per atom, from bcc Cs (space group Im-3m), hcp Tl (space group P6_3/mmc), fcc Ag (space group Fm-3m) and solid Br₂ (space group Cmce).", "Magnetism: no moments. No lower state came from starting with parallel spins.", "Band gap (vdW-DF2): none, as the valence and conduction bands overlap, by at least 0.20 eV. The density of states at the Fermi level, averaged over about 0.1 eV, is 0.27 per eV per atom."]}, "run_times": {"this_calculation": ["VASP, vdW-DF2 single point, 3 runs (10 atoms, light settings): from 31 s (16 k-points, spin-polarised) to 1.8 min (4×4×4 k-mesh) on 16 vCPUs (AMD EPYC), summing to 3.5 min.", "The learned potential PET-OMat, finite-difference Hessian to precondition DFT's relaxation, 2 runs (10 atoms): 7 to 8 s each on 4 vCPUs (Intel Xeon).", "VASP, vdW-DF2 relaxation, 2 runs (10 atoms): 3.1 min (4×4×4 k-mesh, 5 steps) and 3.9 min (5×5×5 k-mesh, 4 steps) on 16 vCPUs (AMD EPYC).", "VASP, vdW-DF2 single point with band energies (10 atoms, 5×5×5 k-mesh, bands at 95 k-points): 3.0 min on 16 vCPUs (AMD EPYC).", "Together these used 3.6 vCPU-hours."]}}